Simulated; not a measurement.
{"formula": "SrMn2As2", "space_group": "I4/mmm", "property": "magnetic ground state among collinear orders", "method": {"name": "r²SCAN", "program": "dft", "known_error": "On insulators without a U in our tests, it told rightly whether a magnet has a net moment or is an antiferromagnet in 124 of 135, missed measured ordered moments by 0.4 μB on average, and gave an order to 9 of 22 that really have none. Its competing phases and elements may have used one too. Put on one zero, their energies agreed within 0.13 meV per atom in nine of ten, but about one magnetic run in fifty ended in another state."}, "notes": ["The moments are spins alone, and a site's is that within a sphere whose radius is about 0.4 of its atom's shortest bond."], "caution": "Some of these results are doubtful; see the notes after them.", "structure": {"cell": {"a": 4.085, "c": 13.083}, "sites": [["Sr", "2a", 0, 0, 0], ["Mn", "4d", 0, 0.5, 0.25], ["As", "4e", 0, 0, 0.3651]], "relaxed_in": "r²SCAN", "starting_structure": "a calculated one from the Open Quantum Materials Database"}, "values": {"magnetic_order": "antiferromagnetic", "kind_of_order_is_decided_in_this_method": true, "net_moment_μB_per_formula_unit": 0.0, "site_moments_μB": {"Mn": [3.88, -3.88]}, "list_of_orders": [{"order": "the ground state's order (spins opposed in all of the Mn–Mn pairs at 2.95 Å and all at 6.31 Å)", "energy_meV_per_magnetic_atom": -416}, {"order": "spins opposed in all of the Mn–Mn pairs at 2.95 Å and none at 6.31 Å", "energy_meV_per_magnetic_atom": -387}, {"order": "spins opposed in half of the Mn–Mn pairs at 2.95 Å and all at 6.31 Å", "energy_meV_per_magnetic_atom": -314}, {"order": "spins opposed in half of the Mn–Mn pairs at 2.95 Å and none at 6.31 Å", "energy_meV_per_magnetic_atom": -295}, {"order": "parallel spins", "energy_meV_per_magnetic_atom": 0}]}, "ground_state": {"method": "r²SCAN", "program": "dft", "energy_above_hull_meV_per_atom": 0}, "notes_on_the_results": {"notes": ["By their coarse meshes of k-points, the list's energies can be several meV off.", "Spins are opposed in all of the Mn–Mn pairs at 2.89 Å and in none at 4.08 Å. The spins form alternating (101) layers, 1.9 Å apart.", "This is the lowest state found from seven collinear starts. The list's distances and energies, per Mn, are from rougher runs with fewer k-points, on the structure relaxed from parallel spins. With the two compared states relaxed and with the full k-points, this state lies 445 meV per Mn below parallel spins. The list leaves out further states, from −250 up. In the list, the states at −295 and 0 are metals.", "Without a U, the gap in r²SCAN of a compound with moments on an open d shell can be several times too narrow."]}}